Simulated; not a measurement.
{"formula": "BaAl2O(BO3)2", "space_group": "R32", "property": "point defect", "of": {"defect": "B on Al's site"}, "method": {"name": "r²SCAN supercell at one k-point, searched from several starting structures in PBEsol, relaxed in VASP, given its energies by single points in our DFT code, corrected for its size, and set against HSE06's band edges", "program": "VASP 6.6.1 for the supercells' structures, with our DFT code for their energies, our DFT code for the band edges and the permittivity, and pydefect 0.10.1 for the correction", "known_error": "This sort of defect wasn't checked systematically, but donors' levels deeper than 0.1 eV were 0.4 eV from measured ones on average, and anion vacancies' 0.6 eV; formation energies were 0.5 eV off for Schottky and Frenkel pairs, nearly all in halides, and a like calculation of neutral oxygen vacancies was 0.8 eV off. All those tests but the oxygen vacancies' had VASP's energies for the supercells, and not our DFT code's. The cells weren't relaxed again in our DFT code, which would usually change the energies only slightly."}, "notes": ["Charges from +2 to −2 were calculated, in a supercell of 48 atoms whose images lie 10.0 Å apart. There, at one mean-value k-point, away from Γ, VASP relaxed 19 defect structures with PBEsol, and then, with r²SCAN, the best at each charge that the defect held. A relaxation stops, often at its first step in the second functional, once it is predicted to gain under 4 meV more in the first or 8 meV in the second, and that gain is counted. One that runs out of steps may have up to 50 meV left. The size correction (after Kumagai and Oba) uses a static permittivity of 4.9 to 6.2 by axis.", "O₂ is taken as no richer than at 1000 K and 1 bar, and all else is at 0 K.", "The remaining notes are on the crystal's structure and ground state.", "The gap in r²SCAN is typically 20 to 30% too narrow, by our tests."], "caution": "Some of these results are doubtful; see the notes after them.", "structure": {"cell": {"a": 5.022, "c": 24.519}, "sites": [["Ba", "3a", 0, 0, 0], ["Al", "6c", 0, 0, 0.4315], ["B", "6c", 0, 0, 0.2632], ["O", "3b", 0, 0, 0.5], ["O", "18f", 0.0269, 0.5748, 0.9328]], "relaxed_in": "r²SCAN", "starting_structure": "a calculated one from the Materials Project"}, "values": {"host_band_gap_eV": 6.39, "stable_charges": [0, -2], "further_charges_may_be_stable": true, "transition_levels": [{"charges": "0/-2", "above_valence_band_eV": 6.34, "below_conduction_band_eV": 0.05}], "formation_energy_with_fermi_level_at_valence_band_top_eV": {"0": 1.11, "-1": 7.6, "-2": 13.79}, "formation_energy_with_fermi_level_in_mid_gap_eV": 1.11, "growth_for_these_energies": {"favours_the_defect": "most", "chemical_potentials_from_elements_at_0_K_eV": {"B": -0.15, "Al": -1.73}, "in_equilibrium_with": ["the phases into which the crystal would decompose, in its place", "solid Al₂O₃ from the Materials Project", "solid Ba₇Al₆₄O₁₀₃ from the Materials Project", "solid Ba₆Al₄(B₆O₁₃)(B₆O₁₄)(BO₃)₂"]}}, "ground_state": {"method": "r²SCAN", "program": "our DFT code", "energy_above_hull_meV_per_atom": 18, "magnetic_order": "none"}, "notes_on_the_results": {"notes": ["Aligned by the mean electrostatic potential, HSE06's valence-band top lies 0.82 eV below r²SCAN's, and its conduction-band bottom 0.31 eV above r²SCAN's, whose gap is 5.26 eV with the supercell's settings. Unless it is said below, a deep level stays put while those edges move, so its depth changes by that edge's shift.", "The formation energies and levels are from single points in our DFT code with r²SCAN, at the same k-point, on the structures that VASP relaxed: the perfect cell's and the defect's at charges of +2, +1, 0, −1 and −2. The elements' energies are our DFT code's too, as the chemical potentials are. The structures, the spins, the orbitals that decide which states count and the relaxation that follows a capture are VASP's. So are r²SCAN's own gap and band edges above, and the energy by which the perfect crystal traps a carrier, which therefore compares only roughly with the energies here.", "The level (0/−2) takes more than one electron at once (negative U), and there the charge −1 lies 0.15 eV higher.", "At a charge of 0, it has 4 O at 1.38 to 1.55 Å, where Al had 4 O at 1.68 to 1.77 Å. At a charge of +1, with one unpaired electron and 68% of the atoms' spin on one O, it has 3 O at 1.32 to 1.43 Å, where Al had 4 O at 1.68 to 1.77 Å (of which 1 O is now 2.57 Å away), and lies 0.6 Å off the site. At a charge of −2, it has 3 O at 1.33 to 1.46 Å, where Al had 4 O at 1.68 to 1.77 Å (of which 1 O is now 2.79 Å away), and lies 0.6 Å off the site, and one O atom has moved 1.4 Å off its site.", "These energies put the crystal 18 meV per atom above its competing phases of other formulas, which is within the functional's error, so it is taken as level with them, which narrows the chemical potentials' range or fixes them.", "The following capture's numbers are only for information, and aren't settled, since the energy of one of its two charges isn't. At a charge of +1 the defect can capture an electron from the conduction-band bottom, which frees 5.44 eV. The atoms then move, by 5.0 amu^½ Å in mass-weighted distance, and give 1.56 eV to phonons, so the emission peaks at 3.88 eV. Of that relaxation, 0.50 eV is the correction for the cell's size, mostly for the ions' polarisation beyond it. The motion and its forces are only those within the cell. By the forces that set off that motion, the phonons' mean energy is 84 meV, and so the Huang–Rhys factor is 19. That makes the band 0.85 eV wide at half its height in the cold, and 0.89 eV at 300 K. The two states' parabolas cross 2.4 eV up, which is the classical barrier to capture without light. Any error in HSE06's gap passes into these energies.", "That near the conduction-band bottom, and at so high a charge, (0/−2) may not lie in the gap at all, given the error of the correction for the cell's size.", "At a charge of +1, but for the move of the valence-band top to HSE06's, holes are bound hardly more deeply than in the perfect crystal, if at all, and may lie on the host. So that charge isn't counted. Whether a charge more positive than 0 is stable isn't known, since that turns on an energy that this method can't give.", "These numbers aren't settled, and are only for information. With the Fermi level at the valence-band top, the formation energy came out at 1.09 eV at a charge of +2 and 0.16 eV at +1. Counted from the valence-band top, the runs put the level (+1/0) at 0.95 eV.", "The level (0/−2) lies inside r²SCAN's own conduction band, and would leave the gap if it moved with that edge to HSE06's. By this method, the last electron at a charge of −2 is bound hardly more deeply, if at all, than one that traps itself in the perfect crystal, which gains perhaps 0.16 eV with its self-interaction avoided. So it may belong or pass to the host, and that charge may not be stable. An electron that might trap itself beside it wasn't sought. Only the nearest neighbours are listed, so longer bonds may be left out. HSE06 often makes so wide a gap too narrow, by a few tenths of an eV or, in the widest, by over 2 eV, so levels may lie further from one edge or both than is given, and one just inside the true gap may be missed. The edges' error also passes into the formation energies of charged states, and of those with a shallow or localised carrier."]}, "run_times": {"this_property": ["Our DFT code, r²SCAN single point, 7 runs: from 7 s (12 atoms, 64 k-points) to 37 s (48 atoms, 1 k-point) on 4 vCPUs, summing to 1.7 min.", "Our DFT code, HSE06 single point with band energies (12 atoms, 32 k-points, bands at 1 k-point): 22 s on 16 vCPUs (AMD EPYC).", "Our DFT code, r²SCAN single point with band energies (12 atoms, 108 k-points, bands at 4 k-points): 10 s on 4 vCPUs (AMD EPYC).", "Our DFT code, r²SCAN DFPT Γ-point phonons, permittivity and Born charges with their ground state (12 atoms, 64 k-points, further k-points of its own for the field's response): 19 s on 16 vCPUs (AMD EPYC).", "pydefect, finite-size charge corrections, 20 runs: 2 to 4 s each on 4 vCPUs, summing to 51 s.", "Its runs, timed or not, include those on the perfect crystal, and any on an element, but not those behind its hull of competing phases."]}}